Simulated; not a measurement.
{"formula": "RaSr2Y6O12", "space_group": "P-6", "property": "spin–orbit splittings at the band edges", "method": {"name": "r²SCAN with spin–orbit coupling", "program": "dft", "known_error": "In our tests on 11 semiconductors with no atom heavier than tellurium, r²SCAN's split-off energies were typically 5% under the measured ones (in Carrier and Wei, arXiv:cond-mat/0403409), while its gaps are usually too narrow, and its spin splittings have had only one test against measurement (Sakano et al., arXiv:1205.3005)."}, "notes": ["The bands, and so the gap, were made self-consistent with spin–orbit coupling, with no atom moved.", "The remaining notes are on the crystal's structure and ground state.", "Nearly all the compounds of Ra from which the hull is built are copies of like elements' compounds, so a missing competing phase is likelier than usual.", "The gap in r²SCAN is typically 20 to 30% too narrow, by our tests."], "structure": {"cell": {"a": 10.341, "c": 3.439}, "sites": [["Ra", "1a", 0, 0, 0], ["Sr", "1c", "1/3", "2/3", 0], ["Sr", "1f", "2/3", "1/3", 0.5], ["Y", "3j", 0.3488, 0.0004, 0], ["Y", "3k", 0.0014, 0.6529, 0.5], ["O", "3j", 0.1166, 0.803, 0], ["O", "3j", 0.5233, 0.395, 0], ["O", "3k", 0.1231, 0.5204, 0.5], ["O", "3k", 0.2841, 0.1029, 0.5]], "relaxed_in": "r²SCAN", "starting_structure": "a guess, made by putting other elements into another crystal's structure, with its cell estimated from like compounds, by learned potentials and a fit to DFT's volumes"}, "values": {"r²SCAN_gap_without_the_coupling_eV": 3.61, "r²SCAN_gap_with_the_coupling_eV": 3.63, "valence_top_at": "Γ", "conduction_bottom_at": "Γ", "valence_spin_splitting_meV": 0, "valence_spin_splitting_coefficient_α_eV_Å": "under 0.05", "conduction_spin_splitting_meV": 0, "conduction_spin_splitting_coefficient_α_eV_Å": "under 0.05"}, "ground_state": {"method": "r²SCAN", "program": "dft", "energy_above_hull_meV_per_atom": 8, "magnetic_order": "none"}, "notes_on_the_results": {"notes": ["Without the coupling, neither edge is a threefold level that lies clear of the other bands, so no split-off energy is given.", "Spins at the valence edge: the band's two branches lie within 1 meV of each other. Near Γ they have no splitting that is linear in k, or one with a coefficient under 0.05 eV Å. The fit gives about 0.005, which is too small to be resolved here.", "Spins at the conduction edge: the band's two branches lie within 1 meV of each other. Near Γ they have no splitting that is linear in k, or one with a coefficient under 0.05 eV Å."]}, "run_times": {"this_property": ["r²SCAN+SOC single point with band energies (21 atoms, 63 k-points, with a search for the band edges over many further k-points): 4.5 min on 16 vCPUs (Intel Xeon)."]}}